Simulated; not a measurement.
{"formula": "Sc4FeAu3", "space_group": "P4/mmm", "property": "magnetic ordering temperature, exchange couplings and magnons", "method": {"name": "r²SCAN linear response, with a classical Monte Carlo", "program": "The DFT code and UppASD 6.0.2"}, "notes": ["The spins are turned slightly, with all the electrons free to relax, and the energy is mapped on E = −Σ J e·e over pairs of unit vectors, so a positive J favours parallel spins.", "The Curie–Weiss temperature is much rougher than an ordering temperature, and can have the wrong sign where couplings compete.", "A coupling's neighbours are the number of such pairs that an atom of its first site has, on average.", "An element's sites are numbered as they come in the structure.", "The values leave out spin–orbit coupling.", "The remaining notes are on the crystal's structure and ground state.", "r²SCAN puts the magnetic metals Cr, Fe and Co too low in energy beside many of their compounds, so one that has been made can seem unstable, most of all where that element is among its competing phases.", "r²SCAN can give a metal moments that are too large, or that the real one lacks, and can choose the wrong order."], "caution": "Some of these results are doubtful; see the notes after them.", "structure": {"cell": {"a": 3.329, "c": 13.471}, "sites": [["Sc", "2g", 0, 0, 0.1144], ["Sc", "2g", 0, 0, 0.3711], ["Fe", "1c", 0.5, 0.5, 0], ["Au", "1d", 0.5, 0.5, 0.5], ["Au", "2h", 0.5, 0.5, 0.244]], "relaxed_in": "r²SCAN", "starting_structure": "a guess, made by putting other elements into a known structure and scaling its cell"}, "values": {"curie_temperature_K": 568, "mean_field_temperature_K": 1050, "curie_weiss_temperature_K": 1050, "model_keeps_the_order": true, "magnon_bandwidth_meV": 419, "mean_spins_by_hirshfeld_partitioning_μB": {"Fe": 2.16}, "chief_couplings": [{"pair": "Fe–Fe", "distance_Å": 3.33, "neighbours": 4, "J_meV": 55.1}, {"pair": "Fe–Fe", "distance_Å": 4.71, "neighbours": 4, "J_meV": 2.4}, {"pair": "Fe–Fe", "distance_Å": 6.66, "neighbours": 4, "J_meV": 9.4}, {"pair": "Fe–Fe", "distance_Å": 13.47, "neighbours": 2, "J_meV": 8.2}, {"pair": "Fe–Fe", "distance_Å": 14.27, "neighbours": 8, "J_meV": -2.7}]}, "ground_state": {"method": "r²SCAN", "program": "dft", "energy_above_hull_meV_per_atom": 75, "magnetic_order": "ferromagnetic", "kind_of_order_is_decided_in_this_method": false}, "notes_on_the_results": {"notes": ["In this calculation it is a metal. The moment on Sc1 (0.48 μB) counts as induced, and not as a spin. Induced moments are by Hirshfeld's partitioning. The spins of Fe are given the atoms' own moments, by Hirshfeld's partitioning, since the DFT code's figure for the moment that turns with each is much smaller, or of the other sign. The magnons depend on that choice, and are rough.", "All of one atom's couplings add up to: Fe +271 meV. The model fades them out between 12 and 24 Å, and each sum is of the faded ones, though the chief couplings are given whole.", "In the model this order is stable against every small turn, so no spiral, canting or other order lies lower.", "In one direction its order has next to no stiffness, since its layers or chains are hardly coupled or since couplings cancel, and a lone layer or chain of such spins never quite orders. So the Monte Carlo's figure is only an estimate: the temperature at which the order spreads across the finite sample that was simulated, or across one of its layers. Whether and where the real crystal orders would depend on its anisotropy and on quantum fluctuations, which are left out.", "The magnons are from linear spin-wave theory without anisotropy, and the stiffness D of ħω = Dq² is 768 meV Å², the geometric mean of three principal values that run from 100 to 2100. That is an exchange stiffness A of 2.2 pJ/m. The stiffness is for the crystal's own net moment, which is 0.49 times the sum of the model's spins. With the two so far apart, neither stiffness is given as a value. The higher magnons would be broadened by the electrons' spin flips.", "The response is on a k-mesh of 648 points, with a smearing of 0.1 eV.", "A metal's distant couplings converge slowly. In our test on 142 metals of up to 16 atoms, by the force theorem, a k-mesh 1.5 times as fine, with the couplings faded out by 36 Å, changed the mean-field temperature by a median 1%. It changed those stiffnesses and magnon speeds that we would give as values by a median 3%, and one in ten by over 14%, and it reversed the order's stability against small turns in 9 of the metals.", "The remaining notes are on the crystal's structure and ground state.", "The magnetic order is undecided, since the lowest states are too close to rank with confidence."]}, "run_times": {"this_property": ["r²SCAN single point (8 atoms, 98 k-points, spin-polarised, light settings): 9 s on 4 vCPUs (AMD EPYC).", "r²SCAN single point with exchange couplings (8 atoms, 648 k-points, spin-polarised): 5.8 min on 4 vCPUs (Intel Xeon).", "UppASD, classical Heisenberg Monte Carlo temperature scan with the model's ground state and spin waves (1 spin and 189 couplings per cell, supercells of some thousands of spins): 5.4 min on 2 vCPUs (AMD EPYC).", "Together these used 35 vCPU-minutes."]}}